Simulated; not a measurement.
{"formula": "Rh2MnSb", "space_group": "I4/mmm", "property": "magnetic moments under pressure", "method": {"name": "r²SCAN, from cells of slightly less and more volume with the shape and atoms relaxed, at 0 K", "program": "dft", "known_error": "In our tests of r²SCAN on three strongly magnetic metals, the net moment's fall with pressure was within 12% of the measured one in two of them, but three times too small in YFe₂, and in 29 crystals whose d ln m/d ln V was 1 or more, another meta-GGA found no magnetic order in half, and typically differed by a factor of two in the rest."}, "notes": ["The values leave out spin–orbit coupling.", "The remaining notes are on the crystal's structure and ground state.", "r²SCAN can give a metal moments that are too large, or that the real one lacks, and can choose the wrong order."], "structure": {"cell": {"a": 4.158, "c": 7.078}, "sites": [["Rh", "4d", 0, 0.5, 0.25], ["Mn", "2a", 0, 0, 0], ["Sb", "2b", 0, 0, 0.5]], "relaxed_in": "r²SCAN", "starting_structure": "a calculated one from the Materials Cloud three-dimensional crystals database, as copied in the data set Massive Atomic Diversity"}, "values": {"log_moment_slope_with_log_volume": 0.32, "hydrostatic_bulk_modulus_GPa": 183}, "ground_state": {"method": "r²SCAN", "program": "dft", "energy_above_hull_meV_per_atom": 29, "magnetic_order": "ferromagnetic"}, "notes_on_the_results": {"notes": ["With 2% less and more volume (steps of 0.02 in ln V), and the shape and atoms relaxed, in the same magnetic order, the pressure changes by +3.85 and −3.47 GPa, which is a bulk modulus of 183 GPa. Each 1% of volume changes a by 0.37% and c by 0.26%.", "The integral of the spin density's size, which is 1.20 μB per atom, changes by −0.65% when squeezed and by +0.64% when stretched, so d ln m/d ln V is 0.32. The net moment changes by −0.025 and +0.025 μB per formula unit."]}, "run_times": {"this_property": ["r²SCAN relaxation in a fixed cell, 5 runs (4 atoms, 3,456 k-points, spin-polarised, 1 step): 9 to 12 s each on 16 vCPUs (AMD EPYC), summing to 52 s."]}}